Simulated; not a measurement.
{"formula": "Ta2V3Mo4", "space_group": "C2/m", "property": "orbital make-up of the electronic states", "method": {"name": "r²SCAN, with Löwdin's projections of the states", "program": "our DFT code", "known_error": "In our tests on 61 crystals, our DFT code and VASP agreed within 0.05 eV on a centre and 1 point on a share nine times in ten, but another choice of orbitals often changes a share by 10 to 60% of itself, and typically moves a centre by 0.1 eV, or by 0.3 for an early metal's d and 0.7 for a metal's p."}, "notes": ["Our DFT code projects the states on free atoms' orbitals, made orthogonal by Löwdin's method, and our own script averages over energy, so counts and shares are approximate.", "A shell's centre is the mean energy of the middle 80% of its filled states, over all its element's atoms, and its marks are the means around their 10% and 90% points. Its count includes its share of the bonds, so a formally empty shell has one too.", "Energies are from the Fermi level, and states are counted down to −17 eV. A shell may have gaps between its marks, so its centre is a mean and needn't be a level. Weight in a distant band can pull a mark far out, and the centre too.", "Densities of states are of both spins, and are converged to about 5%, except beside narrow peaks and in dips. Those at the Fermi level are averaged over about 0.1 eV, so beside a steep edge they take in its tail.", "The rest of the states lies in shells that aren't named, such as most elements' outer s, or in no orbital, as between the atoms. Most metals' empty p shells aren't projected on, so their neighbours' counts and shares take in part of that weight.", "These states are calculated without spin–orbit coupling, which would split Ta 5d."], "caution": "The crystal's structure or ground state is in some doubt; see the notes after the results.", "values": {"filled_shells": {"Ta 5d": {"electrons_per_atom": 4.1, "centre_eV": -2.05, "lower_mark_eV": -3.9, "upper_mark_eV": -0.5}, "V 3d": {"electrons_per_atom": 3.8, "centre_eV": -1.41, "lower_mark_eV": -3.4, "upper_mark_eV": -0.3}, "Mo 4d": {"electrons_per_atom": 5.3, "centre_eV": -2.31, "lower_mark_eV": -4.0, "upper_mark_eV": -0.7}}, "states_at_the_fermi_level_per_eV_per_atom": 0.87, "mean_states_per_eV_per_atom_in_ranges_from_the_fermi_level": {"−1.5 to 0 eV": 1.3, "−0.3 to 0 eV": 1.06, "0 to 0.3 eV": 0.69, "0 to 1.5 eV": 0.61}, "shares_at_the_fermi_level_percent": {"V 3d": 44, "Mo 4d": 24, "Ta 5d": 17, "the rest": 15}, "states_at_the_fermi_level_per_eV_per_atom_of_its_element": {"Ta 5d": 0.66, "V 3d": 1.15, "Mo 4d": 0.48}}, "structure": {"cell": {"a": 9.386, "b": 4.47, "c": 8.034, "beta": 125}, "sites": [["Ta", "4i", 0.3344, 0, 0.9958], ["V", "2a", 0, 0, 0], ["V", "4i", 0.3336, 0, 0.3372], ["Mo", "4i", 0.0037, 0, 0.3376], ["Mo", "4i", 0.3322, 0, 0.6603]], "relaxed_in": "r²SCAN", "starting_structure": "a calculated one from the Alexandria database"}, "ground_state": {"method": "r²SCAN", "program": "our DFT code", "energy_above_hull_meV_per_atom": 92, "magnetic_order": "antiferromagnetic", "kind_of_order_is_decided_in_this_method": false}, "notes_on_the_results": {"notes": ["Within 1.5 eV of the Fermi level the density of states, per eV and atom and averaged over about 0.1 eV, is highest (1.57) at −0.55 eV. It stays above half of that from −2.48 to +0.08 eV, which reaches beyond those 1.5 eV. Within 1.5 eV of the Fermi level it is lowest (0.46) at +0.65 eV.", "The remaining notes are on the crystal's structure and ground state.", "The magnetic order is undecided, since the lowest states are too close to rank with confidence. DFT often gives a metal weak moments that the real one lacks, so this one's may not be real."]}, "run_times": {"this_property": ["Our DFT code, r²SCAN single point with density of states (18 atoms, 243 k-points, 1,280-point k-mesh for the density of states, spin-polarised): 2.4 min on 16 vCPUs (AMD EPYC)."]}}